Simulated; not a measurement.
{"formula": "KOCN", "space_group": "R3m", "property": "relaxed structure and formation energy", "method": {"name": "r²SCAN", "program": "dft", "known_error": "On compounds other than oxides and halides in our tests, it missed measured formation enthalpies by 0.06 eV per atom and volumes by 1.6% on average. Its competing phases and elements may have used any of our builds. Put on one zero, their energies agreed within 0.13 meV per atom in nine of ten, but about one magnetic run in fifty ended in another state."}, "notes": ["A learned potential took the relaxation's first steps, and DFT finished it. No distortion of lower symmetry was looked for, except any that an order of spins or orbitals brings, so the crystal may be unstable against one.", "The hull is built from a list of measured and predicted phases of these elements, in the same method. Most of those were relaxed by a learned potential and then loosely by DFT, which in a few left the potential's cell as it was.", "The formation energy is relative to bcc K, graphite, O₂ molecules and N₂ molecules.", "The gap in r²SCAN is typically 20 to 30% too narrow, by our tests."], "values": {"formation_energy_eV_per_atom": -1.074, "energy_above_hull_meV_per_atom": 64, "cohesive_energy_eV_per_atom": 5.1, "band_gap_eV": 4.87, "gap_is_direct": false, "least_direct_gap_eV": 5.1, "density_g_per_cm3": 1.7, "volume_Å3_per_atom": 19.81, "magnetic_order": "none", "dimensions_of_bonding": 3, "is_polar": true, "nearest_neighbours_Å": {"C–N": 1.19, "C–O": 1.22, "K–N": 2.79}, "neighbours": {"K": "3 N at 2.79 Å and 3 O at 2.81 Å [KN₃O₃ octahedron, angles 84 to 96°]", "C": "1 N at 1.19 Å and 1 O at 1.22 Å (N–C–O 180°)", "O": "1 C at 1.22 Å and 3 K at 2.81 Å", "N": "1 C at 1.19 Å and 3 K at 2.79 Å"}, "lowest_mixture_of_other_formulas": [{"formula": "KC2N3", "space_group": "P2_1/c", "share_of_atoms": 0.5, "formation_energy_eV_per_atom": -0.256, "structure_is_from": "the Materials Project"}, {"formula": "K2CO3", "space_group": "P2_1/c", "share_of_atoms": 0.5, "formation_energy_eV_per_atom": -1.914, "structure_is_from": "the Materials Project"}], "energy_above_that_mixture_meV_per_atom": 11}, "structure": {"cell": {"a": 4.149, "c": 15.941}, "sites": [["K", "3a", 0, 0, 0], ["C", "3a", 0, 0, 0.4977], ["O", "3a", 0, 0, 0.5741], ["N", "3a", 0, 0, 0.4233]], "relaxed_in": "r²SCAN", "before_relaxation": {"source": "a calculated one from the Open Quantum Materials Database", "space_group": "R3m", "cell": {"a": 4.031, "c": 15.937}, "sites": [["K", "3a", 0, 0, 0], ["C", "3a", 0, 0, 0.4972], ["O", "3a", 0, 0, 0.5744], ["N", "3a", 0, 0, 0.4222]]}}, "notes_on_the_results": {"notes": ["The crystal lies 64 meV per atom above another structure of this formula, one from our own calculations in space group R-3c. That structure has a formation energy of −1.138 eV per atom and 14.2 Å³ per atom, and is listed with 24 atoms in its primitive cell. On its own mesh of k-points, that structure's gap is 5.4 eV in r²SCAN.", "The relaxed crystal is itself among the listed phases, one from Alexandria.", "No moments survive from a start with parallel spins.", "The band gap is indirect, from the zone-boundary point k = (0, 0, 1.5) to Γ. The least direct gap lies at Γ. Here k is in the reciprocal axes of the conventional cell."]}, "run_times": {"relaxation_and_ground_state": ["The learned potential PET-MAD, first guess at the structure, which DFT may not use (4 atoms): 10 s on 4 vCPUs (AMD EPYC).", "r²SCAN single point, 2 runs (4 atoms): 6 s (196 k-points, spin-polarised) and 7 s (675 k-points) on 4 vCPUs (Intel Xeon).", "r²SCAN relaxation (4 atoms, 196 k-points, 5 steps): 5 s on 4 vCPUs (Intel Xeon).", "r²SCAN single point with band energies, 2 runs (4 atoms, 196 k-points): 5 s (bands at 13 k-points) and 8 s (bands at 91 k-points) on 4 vCPUs (Intel Xeon).", "Together these used 2.7 vCPU-minutes."]}}